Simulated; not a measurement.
{"formula": "AgGaS2", "space_group": "I-42d", "property": "relaxed structure and formation energy", "method": {"name": "r²SCAN", "program": "dft", "known_error": "On compounds other than oxides and halides in our tests, it missed measured formation enthalpies by 0.06 eV per atom and volumes by 1.6% on average. Its competing phases and elements may have used one too. Put on one zero, their energies agreed within 0.13 meV per atom in nine of ten, but about one magnetic run in fifty ended in another state."}, "notes": ["The hull is built from a list of measured and predicted phases of these elements, in the same method. Most of those were relaxed by a learned potential and then loosely by DFT, which in a few left the potential's cell as it was.", "In our tests the cohesive energies of 22 transition metals missed by 0.4 eV per atom on average, and a compound carries its elements' errors in proportion.", "The formation energy is relative to fcc Ag, α-Ga and orthorhombic S₈.", "r²SCAN puts Cu's and Ag's filled d levels too high, so such a compound's gap is typically 0.6 to 1.1 eV too narrow, and can close."], "structure": {"cell": {"a": 5.756, "c": 10.392}, "sites": [["Ag", "4a", 0, 0, 0], ["Ga", "4b", 0, 0, 0.5], ["S", "8d", 0.2893, 0.25, 0.125]], "relaxed_in": "r²SCAN", "before_relaxation": {"source": "a calculated one from the Materials Project", "space_group": "Cc", "cell": {"a": 8.168, "b": 8.177, "c": 6.633, "beta": 127.08}, "sites": [["Ag", "4a", 0, 0.1032, 0], ["Ga", "4a", 0.0125, 0.3775, 0.4976], ["S", "4a", 0.1105, 0.3856, 0.2356], ["S", "4a", 0.1601, 0.1526, 0.7628]]}}, "values": {"formation_energy_eV_per_atom": -0.634, "energy_above_hull_meV_per_atom": 0, "cohesive_energy_eV_per_atom": 3.54, "band_gap_eV": 1.57, "gap_is_direct": true, "least_direct_gap_eV": 1.57, "density_g_per_cm3": 4.66, "volume_Å3_per_atom": 21.52, "magnetic_order": "none", "dimensions_of_bonding": 3, "is_polar": false, "nearest_neighbours_Å": {"Ga–S": 2.29, "Ag–S": 2.56}, "neighbours": {"Ag": "4 S at 2.56 Å [AgS₄ tetrahedron, angles 105 to 119°]", "Ga": "4 S at 2.29 Å [GaS₄ tetrahedron]", "S": "2 Ga at 2.29 Å (116° apart) and 2 Ag at 2.56 Å"}, "shortest_distances_of_other_pairs_Å": {"Ag–Ag": 3.88, "Ag–Ga": 3.88, "Ga–Ga": 3.88}, "lowest_mixture_of_other_formulas": [{"formula": "Ga2S3", "space_group": "Cc", "share_of_atoms": 0.556, "formation_energy_eV_per_atom": -0.813, "structure_is_from": "the Materials Project"}, {"formula": "Ag9GaS6", "space_group": "P1", "share_of_atoms": 0.444, "formation_energy_eV_per_atom": -0.252, "structure_is_by_analogy": true}], "energy_above_that_mixture_meV_per_atom": -71}, "measured": ["Measured at an unlisted temperature: a = 5.743 Å and c = 10.260 Å (Hahn et al., Zeitschrift für anorganische und allgemeine Chemie, 1953; COD 1509348). The relaxed volume is 1.8% larger. In the measured cell, the relaxed fractional coordinates put every atom within 0.06 Å of its measured place.", "The measured band gap is 2.7 eV, at 77 K, by photoluminescence excitation, on a crystal, taken here to be of the form with space group I-42d (Tsuboi et al., Japanese Journal of Applied Physics, 1999).", "The measured binding energy of the exciton is about 0.026 eV (quoted by Hsu et al., Thin Solid Films, 2002).", "The measured bulk modulus is 60 ± 8 GPa, by high-pressure x-ray diffraction (Werner et al., Physical Review B, 1981).", "The measured Debye temperature is 255 K (quoted by Toher et al., arXiv:1407.7789, 2014).", "The measured melting point is about 1269 K, by differential thermal analysis (quoted by Xing and Chen, Nanomaterials, 2025).", "The measured thermal conductivity of the lattice is 1.4 W/(m K), along c (quoted by Kurus et al., 2021).", "The measured thermal conductivity of the lattice is 1.5 W/(m K), in the basal plane (quoted by Kurus et al., 2021).", "The measured highest zone-centre phonon that isn't an LO mode is 368 cm⁻¹, a transverse E mode (quoted by Yang et al., Materials, 2018).", "The measured static permittivity is 8.41, a mean over directions (quoted by Petousis et al., Scientific Data, 2017).", "The measured electronic permittivity is 5.7, a mean over directions (quoted by Ghosh et al., arXiv:2401.16805, 2024).", "The measured refractive index is 2.295, for light of 10.5 μm polarised along c, by refraction in a prism (quoted by Durvasula and Murarka, GACIAC HB-84-01, 1984).", "The measured refractive index is 2.349, for light of 10.5 μm polarised in the basal plane, by refraction in a prism (quoted by Durvasula and Murarka, GACIAC HB-84-01, 1984).", "The measured elastic constants are C₁₁ = 86.5 GPa, C₁₂ = 56 GPa, C₁₃ = 59.6 GPa, C₃₃ = 75.1 GPa, C₄₄ = 24.9 GPa and C₆₆ = 31.4 GPa, a mean of published values (quoted by Romero et al., arXiv:1102.0819, 2011).", "A measured gap includes the effects of vibrations and of spin–orbit coupling, which usually narrow it, and an optical one is lower again by the exciton's binding. Where the gap is indirect, a value that isn't said to be direct or indirect may be the lowest direct gap.", "Measured: band gap 2.55 eV (chalcopyrite).", "Measured: band gap 2.7 eV (chalcopyrite, 298 K).", "Measured: band gap 2.62 eV (298 K).", "Measured: band gap 2.7 eV.", "Measured: density 4.58 g/cm³.", "Measured: density 4.72 g/cm³ (chalcopyrite, X-ray).", "Measured: formation enthalpy -302.8 kJ/mol (298 K, EMF).", "Measured: formation enthalpy -302.8 kJ/mol, or -0.7846 eV/atom (298 K, EMF).", "Measured: volume 21.30 Å³/atom (diffraction)."], "notes_on_the_results": {"notes": ["DFT reaches this structure both by itself and after a learned potential has taken the relaxation's first steps. No distortion of lower symmetry was looked for, except any that an order of spins or orbitals brings, so the crystal may be unstable against one.", "The crystal's relaxation began in space group Cc with 8 atoms in the primitive cell, and ended within 0.03 Å of the higher symmetry of space group I-42d.", "Through its 4 S, Ag shares corners with 4 Ag (Ag–S–Ag 99°) and 8 Ga. Through its 4 S, Ga shares corners with 8 Ag and 4 Ga (Ga–S–Ga 116°).", "Another structure of this formula, one built by analogy with a form of AgInS₂, in space group Pna2_1, lies 3 meV per atom above the crystal, which counts as a tie, and has nearly the same volume.", "The relaxed crystal is itself among the listed phases, one from the Materials Project, and the Materials Project or the COD lists a sample in its space group.", "No moments survive from a start with parallel spins.", "The band gap is direct, at Γ."]}, "run_times": {"relaxation_and_ground_state": ["r²SCAN single point, 2 runs (8 atoms, 60 k-points, spin-polarised): 13 s each on 4 vCPUs (AMD EPYC).", "r²SCAN relaxation, 3 runs (8 atoms): from 8 s (60 k-points, 3 steps) to 15 s (60 k-points, 6 steps) on 4 vCPUs (AMD EPYC), summing to 34 s.", "r²SCAN relaxation (8 atoms, 245 k-points, 5 steps): 16 s on 16 vCPUs (AMD EPYC).", "r²SCAN single point with band energies, 2 runs (8 atoms, 60 k-points): 9 s (bands at 6 k-points) and 20 s (bands at 89 k-points) on 4 vCPUs (AMD EPYC).", "Together these used 10 vCPU-minutes."]}}